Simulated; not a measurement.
{"material": "amorphous SiO₂/largely crystalline HfO₂ with an oxide layer of 50% Eu and 50% Lu, at 10.9×10¹⁴ cations/cm²", "family": "thinner and thicker dipole layers between amorphous silica and largely crystalline hafnia", "design": {"dopant": "Eu", "codopant": "Lu", "share": 50, "cations": 12}, "added_cations_1e14_per_cm2": {"Eu": 5.44, "Lu": 5.44}, "method": "Learned potentials made this structure. NEP89 quenched the two films, and PET-MAD relaxed them, and then, with every mass set to 25 u, melted the middle of the stack at 5000 K, held it at 3200 K for 4.5 ps, cooled it to 1400 K in 9 ps and then to 100 K, and relaxed it. r²SCAN in VASP at 420 eV (PAW, Γ point, dipole correction) then relaxed it for up to 12 steps, towards 0.12 eV/Å. Atoms tagged 0 stayed where the potentials put them, and those tagged 2 moved as one body. A threshold shift is the vacuum step of a blank, which is the same stack with a layer of HfO₂, less this stack's. The learned potential is poor for open 4f shells, so it melted Y in place of Eu, and only the DFT relaxation tells the two apart. There Eu is trivalent, with its 4f electrons held in the core, so their levels are left out of the gap. Our DFT code has no PAW file of Eu, Gd or Yb with 4f in the core, so VASP calculated these cells. The undoped ones are our DFT code's. The blank's layer has as many cations as this one. What HSE06 adds to the blank is taken from a blank with eight. No cell was tested for whether bonds still join the silica to the hafnia.", "check_against_measurements": "At this dose the method failed its check. With La, Al and Y, mean shifts from the blank were 0.37 V off, where predicting no shift gives 0.29, though the three came out in the measured order. From the stack with no layer, which wasn't the check's zero, they were 0.20 V off. The measured values were interpolated or scaled from other doses, and the other elements and quantities are unchecked at this one. No measured shift was compared for Eu. No measured shift was compared for Lu.", "limits": "There is no silicon channel, gate metal or fixed charge, and the layer was put at the interface by hand. The potentials have no explicit long-range electrostatics. PET-MAD's energies favour large dipoles more than r²SCAN's do, so it probably exaggerates differences between layers. The slab's free faces can set its gap. The melt's height is fixed by an assumed volume for each oxide, which the added thickness mostly repeats.", "note": "This is one small glass. Its step scatters from glass to glass by 0.6 to 1.2 V, depending on the layer, so only the mean of many is a prediction. A state's shares are of its weight inside VASP's PAW spheres, and another division would give other shares.", "zero_of_the_shifts": "The blank only adds HfO₂ to HfO₂, which should shift nothing, yet its vacuum step lies 0.41 ± 0.05 V from that of the stack with no layer, for an unknown cause. So the zero of these shifts is unsure by about that much, and those from the blank were mostly more negative than the measured ones.", "threshold_shift_of_all_cells_V": {"mean": -0.545, "standard_error": 0.083, "cells": 128, "mean_from_the_stack_with_no_layer": -0.135}, "r2SCAN": {"vacuum_step_hafnia_less_silica_eV": -0.367, "slab_gap_eV": 3.883, "highest_filled_state_shares": {"Si": 0.0, "O": 0.93, "Hf": 0.05, "Lu": 0.0, "Eu": 0.01}, "lowest_empty_state_shares": {"Si": 0.07, "O": 0.32, "Hf": 0.01, "Lu": 0.26, "Eu": 0.34}, "threshold_shift_V": -1.149, "largest_force_left_eV_per_angstrom": 0.787, "dopants": {"Eu": {"effective_coordination_number": 5.26, "oxygen_bond_angstrom": 2.308, "share_of_its_oxygens_on_Si": 0.58, "share_of_its_oxygens_on_Hf": 0.29}, "Lu": {"effective_coordination_number": 4.46, "oxygen_bond_angstrom": 2.13, "share_of_its_oxygens_on_Si": 0.57, "share_of_its_oxygens_on_Hf": 0.35}}, "Si_O_Si_bridges": 36, "oxygens_on_one_Si": 24, "O_O_bonds": 0}, "structure_from_the_learned_potentials": {"cell_angstrom": [10.5, 10.5, 31.0], "elements": "Si Si O O O Si O Si Si O O Si O O Si O O O O O O Si O O Si Si Si Si O O O Si O O O O Si O Si O O O O O Si O O O Si O O Si O Si O O Si O O O Si O Si O O O O O Si O Si O Hf O Hf O O O O O O O O O Hf Hf Hf Hf O O O O O O O Hf Hf Hf O O O O O Hf Hf O O O O Hf O Hf O O O Hf O Hf Hf O Hf O O Hf O O O O Hf Hf Hf O Hf O O O O O Hf O Hf O O O O Lu Lu O Lu Eu Eu O Eu O Lu O O Lu O O O O O Lu O Eu O O Eu Eu O O O O", "tags": "110100111011100001001011010000100110001000000011011111000101111100111011111111111121212121222112112221222221222212122122121212212121112121111222111111111111111111111111111111", "positions_angstrom": [[0.786, 6.738, 18.005], [5.616, 7.446, 9.717], [6.332, 1.3, 5.453], [1.391, 3.556, 11.828], [5.314, 8.679, 8.661], [4.929, 1.329, 6.307], [4.843, 1.759, 12.228], [7.633, 3.031, 10.525], [9.479, 7.656, 13.078], [9.841, 3.925, 7.18], [6.37, 3.76, 11.274], [7.279, 7.923, 17.981], [0.438, 1.274, 11.209], [1.359, 10.039, 5.7], [8.41, 9.022, 7.647], [3.289, 8.158, 5.88], [5.456, 6.79, 6.676], [6.05, 3.551, 13.937], [3.045, 9.826, 7.893], [9.927, 9.384, 7.218], [4.408, 6.501, 10.27], [8.284, 3.799, 7.642], [2.841, 1.997, 10.353], [8.749, 8.712, 17.932], [10.483, 0.13, 6.345], [9.666, 1.677, 12.255], [7.74, 1.018, 6.227], [6.879, 6.454, 7.371], [4.402, 2.863, 6.387], [0.426, 1.409, 7.215], [9.68, 8.67, 14.312], [3.821, 6.833, 6.659], [3.861, 0.31, 5.617], [3.978, 4.208, 12.419], [8.918, 2.987, 11.624], [8.003, 7.577, 7.042], [0.567, 2.962, 7.606], [3.082, 6.84, 8.137], [1.312, 2.472, 10.564], [7.867, 2.301, 7.214], [8.279, 9.181, 9.239], [9.19, 0.723, 5.474], [6.716, 6.516, 8.99], [3.444, 5.372, 6.033], [4.472, 10.071, 8.666], [1.948, 3.514, 7.032], [8.947, 0.246, 12.234], [4.448, 10.487, 10.241], [2.856, 9.693, 6.262], [10.428, 1.688, 13.675], [7.257, 1.534, 10.178], [3.289, 5.76, 9.312], [6.05, 8.207, 11.077], [9.587, 4.479, 16.942], [8.104, 3.951, 9.234], [0.556, 2.949, 9.224], [3.469, 4.04, 6.982], [6.17, 9.559, 13.166], [7.447, 10.14, 7.009], [0.938, 7.987, 16.938], [5.403, 3.347, 12.52], [2.873, 0.185, 12.388], [2.47, 3.971, 13.058], [2.118, 5.878, 17.76], [3.98, 4.497, 8.487], [5.157, 0.792, 7.84], [1.945, 5.544, 10.111], [8.135, 8.144, 12.278], [3.719, 0.993, 11.274], [7.414, 4.981, 6.946], [6.561, 8.095, 12.653], [6.044, 6.814, 13.455], [7.559, 6.324, 21.374], [9.367, 5.317, 21.718], [7.6, 1.142, 21.477], [5.811, 5.341, 21.581], [4.066, 7.899, 19.946], [0.478, 4.043, 16.179], [7.428, 7.617, 19.684], [2.412, 2.598, 21.922], [2.203, 7.869, 21.766], [0.497, 10.095, 19.905], [2.353, 9.544, 25.538], [4.267, 5.549, 15.377], [2.35, 2.86, 24.013], [2.307, 3.839, 20.306], [5.85, 8.109, 24.018], [9.293, 9.105, 20.094], [4.101, 6.705, 23.532], [0.651, 2.462, 19.985], [9.352, 9.54, 25.543], [7.6, 9.227, 23.726], [2.35, 1.484, 25.485], [9.303, 0.016, 21.658], [4.289, 10.455, 19.757], [4.103, 0.194, 25.11], [2.421, 9.218, 20.018], [9.391, 3.82, 20.222], [2.351, 6.734, 25.488], [0.601, 9.227, 23.722], [0.604, 6.706, 23.531], [7.657, 10.338, 19.756], [0.601, 3.977, 23.72], [5.851, 2.861, 24.013], [7.602, 0.193, 25.111], [2.348, 4.292, 25.539], [7.599, 6.707, 23.532], [2.331, 5.305, 21.758], [4.1, 1.456, 23.529], [7.601, 5.444, 25.111], [0.603, 1.455, 23.527], [9.351, 2.86, 24.012], [9.366, 2.564, 21.9], [5.852, 4.288, 25.542], [7.705, 4.965, 19.86], [4.1, 5.444, 25.114], [7.602, 1.456, 23.528], [5.794, 9.095, 20.158], [0.602, 5.443, 25.11], [9.351, 6.731, 25.486], [0.572, 1.117, 21.42], [4.101, 3.978, 23.725], [5.914, 7.848, 21.83], [9.351, 8.11, 24.017], [5.807, 2.562, 21.808], [4.104, 9.23, 23.721], [9.351, 1.48, 25.481], [2.408, 0.087, 21.506], [2.352, 8.11, 24.016], [4.152, 1.244, 21.429], [0.602, 0.194, 25.109], [2.539, 10.033, 18.125], [4.08, 6.414, 21.363], [9.508, 0.856, 16.676], [5.85, 9.538, 25.547], [2.698, 2.484, 17.16], [9.352, 4.29, 25.54], [9.366, 7.838, 21.675], [4.005, 1.161, 17.925], [5.875, 0.032, 21.663], [0.615, 6.421, 21.405], [5.852, 1.478, 25.48], [7.602, 3.978, 23.723], [5.848, 6.729, 25.488], [1.325, 10.219, 15.254], [7.515, 10.108, 10.85], [9.937, 9.333, 16.282], [6.046, 8.971, 18.08], [2.646, 4.442, 16.345], [0.789, 10.013, 13.105], [5.826, 3.789, 19.926], [2.002, 5.529, 13.283], [0.502, 5.759, 11.681], [3.824, 2.42, 19.761], [3.885, 6.592, 13.676], [9.248, 3.384, 18.119], [5.847, 2.018, 17.89], [7.912, 1.521, 18.024], [3.943, 5.01, 19.828], [2.43, 3.082, 14.367], [9.901, 5.952, 17.623], [8.349, 4.407, 15.938], [0.306, 7.979, 12.126], [2.762, 8.998, 16.335], [9.407, 6.073, 13.179], [0.759, 1.893, 15.772], [4.192, 0.171, 16.122], [3.484, 8.528, 14.297], [4.463, 0.001, 14.049], [6.619, 5.355, 15.253], [7.763, 2.402, 19.938], [0.618, 4.964, 19.92], [0.682, 7.533, 19.498], [7.047, 6.804, 16.881]]}, "structure_after_r2SCAN": {"cell_angstrom": [10.5, 10.5, 31.0], "elements": "Si Si O O O Si O Si Si O O Si O O Si O O O O O O Si O O Si Si Si Si O O O Si O O O O Si O Si O O O O O Si O O O Si O O Si O Si O O Si O O O Si O Si O O O O O Si O Si O Hf O Hf O O O O O O O O O Hf Hf Hf Hf O O O O O O O Hf Hf Hf O O O O O Hf Hf O O O O Hf O Hf O O O Hf O Hf Hf O Hf O O Hf O O O O Hf Hf Hf O Hf O O O O O Hf O Hf O O O O Lu Lu O Lu Eu Eu O Eu O Lu O O Lu O O O O O Lu O Eu O O Eu Eu O O O O", "tags": "110100111011100001001011010000100110001000000011011111000101111100111011111111111121212121222112112221222221222212122122121212212121112121111222111111111111111111111111111111", "positions_angstrom": [[0.902, 6.648, 17.868], [5.6, 7.442, 9.704], [6.332, 1.3, 5.453], [1.492, 3.466, 11.772], [5.314, 8.679, 8.661], [4.929, 1.329, 6.307], [4.889, 1.8, 12.061], [7.745, 3.054, 10.56], [9.446, 7.607, 13.092], [9.841, 3.925, 7.18], [6.486, 3.785, 11.284], [7.354, 7.925, 17.849], [0.451, 1.229, 11.156], [1.359, 10.039, 5.7], [8.41, 9.022, 7.647], [3.289, 8.158, 5.88], [5.456, 6.79, 6.676], [6.036, 3.398, 13.908], [3.045, 9.826, 7.893], [9.927, 9.384, 7.218], [4.4, 6.496, 10.273], [8.284, 3.799, 7.642], [2.85, 1.934, 10.182], [8.862, 8.63, 17.831], [10.483, 0.13, 6.345], [9.724, 1.66, 12.25], [7.74, 1.018, 6.227], [6.879, 6.454, 7.371], [4.402, 2.863, 6.387], [0.426, 1.409, 7.215], [9.614, 8.685, 14.269], [3.821, 6.833, 6.659], [3.861, 0.31, 5.617], [4.053, 4.243, 12.294], [9.055, 3.067, 11.652], [8.003, 7.577, 7.042], [0.567, 2.962, 7.606], [3.082, 6.84, 8.137], [1.345, 2.411, 10.514], [7.867, 2.301, 7.214], [8.279, 9.181, 9.239], [9.19, 0.723, 5.474], [6.716, 6.516, 8.99], [3.444, 5.372, 6.033], [4.472, 10.071, 8.666], [1.948, 3.514, 7.032], [8.946, 0.26, 12.2], [4.5, 10.462, 10.228], [2.856, 9.693, 6.262], [10.5, 1.665, 13.652], [7.457, 1.537, 10.22], [3.27, 5.756, 9.323], [6.033, 8.234, 11.038], [9.711, 4.433, 16.783], [8.104, 3.951, 9.234], [0.556, 2.949, 9.224], [3.469, 4.04, 6.982], [6.269, 9.597, 13.091], [7.447, 10.14, 7.009], [1.113, 7.863, 16.767], [5.442, 3.348, 12.449], [2.896, 0.249, 12.299], [2.575, 3.914, 12.976], [2.17, 5.68, 17.655], [3.98, 4.497, 8.487], [5.157, 0.792, 7.84], [1.927, 5.535, 10.12], [8.132, 8.04, 12.213], [3.742, 1.018, 11.176], [7.414, 4.981, 6.946], [6.558, 8.097, 12.599], [5.958, 6.822, 13.338], [7.669, 6.332, 21.21], [9.458, 5.317, 21.55], [7.676, 1.163, 21.306], [5.908, 5.386, 21.39], [4.151, 7.916, 19.787], [0.587, 4.036, 15.958], [7.445, 7.608, 19.532], [2.505, 2.632, 21.736], [2.279, 7.891, 21.59], [0.581, 10.075, 19.76], [2.433, 9.567, 25.345], [4.278, 5.56, 15.238], [2.43, 2.883, 23.82], [2.39, 3.869, 20.131], [5.93, 8.132, 23.826], [9.361, 9.138, 19.948], [4.181, 6.728, 23.34], [0.76, 2.447, 19.816], [9.432, 9.563, 25.35], [7.68, 9.25, 23.533], [2.43, 1.506, 25.292], [9.375, 0.037, 21.481], [4.35, 10.449, 19.617], [4.183, 0.217, 24.917], [2.487, 9.206, 19.871], [9.491, 3.82, 20.058], [2.431, 6.757, 25.295], [0.681, 9.25, 23.53], [0.684, 6.729, 23.339], [7.734, 10.348, 19.594], [0.681, 4.0, 23.527], [5.931, 2.883, 23.82], [7.682, 0.216, 24.918], [2.428, 4.315, 25.346], [7.679, 6.73, 23.339], [2.412, 5.332, 21.575], [4.18, 1.479, 23.336], [7.681, 5.466, 24.919], [0.683, 1.478, 23.334], [9.431, 2.882, 23.82], [9.461, 2.576, 21.719], [5.932, 4.311, 25.349], [7.842, 4.991, 19.671], [4.18, 5.467, 24.921], [7.682, 1.478, 23.335], [5.863, 9.112, 20.014], [0.682, 5.466, 24.918], [9.431, 6.753, 25.293], [0.653, 1.122, 21.252], [4.181, 4.001, 23.532], [5.994, 7.873, 21.662], [9.431, 8.132, 23.824], [5.89, 2.562, 21.632], [4.184, 9.253, 23.528], [9.431, 1.502, 25.288], [2.484, 0.114, 21.342], [2.432, 8.133, 23.823], [4.224, 1.262, 21.266], [0.682, 0.217, 24.916], [2.592, 10.051, 17.968], [4.164, 6.432, 21.196], [9.556, 0.69, 16.657], [5.93, 9.561, 25.354], [2.842, 2.42, 16.977], [9.432, 4.313, 25.347], [9.433, 7.84, 21.489], [4.144, 1.111, 17.832], [5.956, 0.055, 21.477], [0.7, 6.424, 21.244], [5.932, 1.501, 25.287], [7.682, 4.001, 23.53], [5.928, 6.752, 25.295], [1.384, 10.123, 15.186], [7.508, 10.093, 10.871], [10.058, 9.211, 16.218], [6.152, 9.01, 17.941], [2.731, 4.374, 16.167], [0.88, 9.924, 13.033], [5.915, 3.79, 19.744], [2.011, 5.427, 13.266], [0.392, 5.585, 11.715], [3.871, 2.405, 19.574], [3.828, 6.614, 13.593], [9.465, 3.282, 17.936], [5.963, 2.071, 17.743], [7.996, 1.458, 17.92], [4.015, 5.036, 19.682], [2.633, 2.962, 14.239], [9.988, 5.912, 17.459], [8.41, 4.338, 15.868], [0.285, 7.831, 12.14], [2.875, 8.971, 16.222], [9.325, 6.034, 13.326], [0.805, 1.795, 15.837], [4.387, 0.059, 16.09], [3.523, 8.592, 14.138], [4.546, 0.167, 13.969], [6.722, 5.36, 15.065], [7.888, 2.413, 19.759], [0.691, 4.957, 19.772], [0.83, 7.494, 19.324], [7.114, 6.829, 16.719]]}, "run_times": ["melt and quench of 2 cells with the learned potential PET-MAD, 64 runs (174 atoms): 2,977 to 5,186 s each on 4 vCPUs (AMD EPYC, Intel Xeon).", "r²SCAN relaxation in VASP, 128 runs (174 atoms): 2,202 to 7,858 s each on 16 vCPUs (AMD EPYC, Intel Xeon).", "HSE06 single point in VASP, 4 runs (174 atoms): 1,638 to 2,605 s each on 16 vCPUs (AMD EPYC, Intel Xeon)."]}